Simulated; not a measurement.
{"formula": "Ta8CN7", "space_group": "Fm-3m", "property": "core-level shift in X-ray photoemission", "of": {"line": "Ta 4f", "reference": "tantalum, in space group 229"}, "method": {"name": "r²SCAN without spin–orbit coupling, with a core electron lifted to the Fermi level on one atom in a supercell of 64 atoms, and the valence electrons relaxed (ΔSCF). Our own script subtracts the reference crystal's result", "program": "VASP 6.6.1", "known_error": "In our tests on 43 lines of metals it missed the measured shifts by 0.3 eV on average, and Pd's and Pt's in intermetallics were about 0.6 too high."}, "notes": ["The sites of Ta are numbered as the structure lists them, and a value without a site is the mean over its atoms.", "A positive shift is a higher binding energy than the reference's. The initial-state part is from the level's depth in the ground state, and the screening part is positive where the hole is screened less well than in the reference. Satellites, vibrations and surfaces are left out.", "The level's depth is from the crystal's own cell, and the screening part from two runs of the supercell with the same settings, with the hole and without. There the hole's atom is a species of its own, and the others may have softer PAW files.", "The reference was calculated at its measured structure."], "values": {"binding_energy_from_the_fermi_level_eV": 23.95, "binding_energy_shift_eV": 2.35, "initial_state_part_eV": 2.51, "screening_part_eV": -0.16, "binding_energy_from_the_fermi_level_by_site_eV": {"Ta1": 23.89, "Ta2": 23.97}, "binding_energy_shift_by_site_eV": {"Ta1": 2.29, "Ta2": 2.37}, "initial_state_part_by_site_eV": {"Ta1": 2.58, "Ta2": 2.49}, "screening_part_by_site_eV": {"Ta1": -0.28, "Ta2": -0.12}, "counted_from": "the Fermi level", "reference_counted_from": "the Fermi level"}, "structure": {"cell": {"a": 8.817}, "sites": [["Ta", "8c", 0.25, 0.25, 0.25], ["Ta", "24e", 0.2426, 0, 0], ["C", "4a", 0, 0, 0], ["N", "4b", 0.5, 0.5, 0.5], ["N", "24d", 0, 0.25, 0.25]], "relaxed_in": "r²SCAN", "starting_structure": "an ordered model of a disordered alloy, made by putting other elements into a structure from the Materials Project or the Crystallography Open Database and relaxing it with the learned potential PET-OMat"}, "ground_state": {"method": "r²SCAN", "program": "our DFT code", "energy_above_hull_meV_per_atom": 325, "magnetic_order": "none"}, "run_times": {"this_property": ["VASP, r²SCAN ground state with its core levels, 2 runs: 19 s (1 atom, 23×23×23 k-mesh) and 94 s (16 atoms, 8×8×8 k-mesh) on 16 vCPUs (AMD EPYC).", "VASP, r²SCAN ΔSCF core-level binding energy from a ground state and a core-hole run, 3 runs: from 5.0 min (27 atoms, 4×4×4 k-mesh) to 12 min (64 atoms, 32 k-points) on 16 vCPUs, summing to 26 min.", "Together these used 7.5 vCPU-hours.", "Its runs, timed or not, include those on its reference."]}}